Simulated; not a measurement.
{"formula": "Na2Li2TiS4", "space_group": "I-42m", "property": "refractive index and optical absorption", "method": {"name": "r²SCAN by independent particles, moved to HSE06's gap, without excitons, local fields, phonons or spin–orbit coupling", "program": "dft", "known_error": "In our tests on 54 crystals with direct gaps over 1.2 eV, it missed the refractive index measured below the gap by 3% on average, while Abbe numbers were about a quarter too high, and absorption near the edge was often only half the measured."}, "notes": ["The onsets share the error of HSE06's gap. In our tests on 150 semiconductors to which it gave 1 to 4 eV, HSE06 missed the measured gap by 0.3 eV on average, and was up to about 1 eV too narrow in ionic ones.", "Coordinates of k are in the reciprocal axes of the conventional cell.", "The remaining notes are on the crystal's structure and ground state.", "The gap in r²SCAN is typically 20 to 30% too narrow, by our tests."], "structure": {"cell": {"a": 6.042, "c": 11.985}, "sites": [["Na", "4e", 0, 0, 0.2838], ["Li", "4c", 0, 0.5, 0], ["Ti", "2a", 0, 0, 0], ["S", "8i", 0.2186, 0.2186, 0.1047]], "relaxed_in": "r²SCAN", "starting_structure": "a calculated one, made by putting other elements into a structure from the Materials Project or the Crystallography Open Database and relaxing it with the learned potential PET-OMat"}, "values": {"refractive_index_at_long_wavelengths": 1.94, "electronic_permittivity": 3.77, "refractive_index_at_589_nm": 2.03, "refractive_index_at_589_nm_by_polarisation": {"across c": 2.05, "along c": 2.0}, "birefringence_at_long_wavelengths": 0.04, "birefringence_at_589_nm": 0.049, "abbe_number": 14, "onset_of_direct_absorption_at_1_per_μm_eV": 3.96, "onset_above_band_gap_eV": 0.22, "onset_of_direct_absorption_at_10_per_μm_eV": 4.07, "direct_absorption_at_589_nm_per_μm": 0, "efficiency_of_an_ideal_solar_cell_0.5_μm_thick_by_direct_absorption_percent": 0.0}, "ground_state": {"method": "r²SCAN", "program": "dft", "energy_above_hull_meV_per_atom": 24, "magnetic_order": "none"}, "notes_on_the_results": {"notes": ["Every transition is moved up by 0.80 eV, which makes the least direct gap 3.96 eV, as in HSE06. The band gap in HSE06 is 3.74 eV, and without phonons nothing is absorbed between the two.", "The transition across r²SCAN's least direct gap, at a point near k = (0.55, 0, 0), is weak: its Kane energy 2|p|²/m is 0.12 eV, as a mean over polarisations (0.09 across c and 0.17 along c). The first transition at that point whose mean Kane energy is 1 eV or more lies 1.43 eV higher.", "The polarisations' onsets lie close together: their spread, from where one reaches 1 per μm to where all do, is 0.01 eV.", "Up to 11 eV, the mean ε₂, smoothed by 0.1 eV, has 5 peaks, of which the lowest in energy and the most prominent are 5.1 at 4.3 eV, 5.1 at 4.9 eV, 5.2 at 6.0 eV and 4.9 at 7.0 eV."]}, "run_times": {"this_property": ["HSE06 single point with band energies (9 atoms, 75 k-points, bands at 8 k-points): 19 s on 16 vCPUs (Intel Xeon).", "r²SCAN single point with independent-particle optics (9 atoms, 75 k-points, 76 bands, k·p interpolation between the k-points): 47 s on 4 vCPUs (Intel Xeon).", "r²SCAN single point with independent-particle optics (9 atoms, 75 k-points, 1 k-point for the optics, 24 empty bands): 15 s on 4 vCPUs (Intel Xeon).", "Together these used 9.2 vCPU-minutes."]}}